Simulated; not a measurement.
{"formula": "Ta2Nb5Pt", "space_group": "I4/mmm", "property": "plasma frequency and Fermi velocity", "method": {"name": "r²SCAN", "program": "The DFT code and BoltzTraP2 26.3.1", "known_error": "In our tests on 28 metals, its plasma frequencies missed the measured ones by 13% in the median and were mostly too high, most of all in the magnets Fe and FeSn, at 1.7 and 2.6 times the measured."}, "notes": ["BoltzTraP2 interpolated the bands from 338 irreducible k-points. The sums over the Fermi surface are at 300 K, without spin–orbit coupling. The plasma frequency is Drude's, unscreened. All electrons are taken to have one mean free path λ, which isn't calculated. Correlations that make electrons heavier are left out."], "structure": {"cell": {"a": 4.612, "c": 13.196}, "sites": [["Ta", "4e", 0, 0, 0.2462], ["Nb", "2a", 0, 0, 0], ["Nb", "8g", 0, 0.5, 0.1248], ["Pt", "2b", 0, 0, 0.5]], "relaxed_in": "r²SCAN", "starting_structure": "a calculated one from the Alexandria database"}, "values": {"plasma_frequency_eV": 5.19, "rms_fermi_velocity_1e5_m_per_s": 5.12, "resistivity_times_mean_free_path_1e-16_ohm_m2": 10.3, "lowest_plasma_frequency_eV": 4.29, "highest_plasma_frequency_eV": 5.58, "resistivity_times_mean_free_path_along_best_axis_1e-16_ohm_m2": 8.69, "resistivity_times_mean_free_path_along_worst_axis_1e-16_ohm_m2": 16.1}, "ground_state": {"method": "r²SCAN", "program": "dft", "energy_above_hull_meV_per_atom": 34, "magnetic_order": "none"}, "notes_on_the_results": {"notes": ["The plasma frequency is 5.58 eV in the ab plane and 4.29 along c, with a root mean square of 5.19. On their own k-mesh, these sums have 0.69 states per eV and atom at the Fermi level.", "The resistivity times λ is 8.69 × 10⁻¹⁶ Ω m² in the ab plane and 16.1 along c, with a harmonic mean of 10.3."]}, "run_times": {"this_property": ["r²SCAN single point with band energies, 2 runs (8 atoms, 288 k-points): 13 s (bands at 60 k-points) and 16 s (bands at 153 k-points) on 4 vCPUs (AMD EPYC).", "r²SCAN single point with band energies, 3 runs (8 atoms, 288 k-points): from 9 s (bands at 338 k-points) to 11 s (bands at 320 k-points) on 16 vCPUs (AMD EPYC), summing to 30 s.", "BoltzTraP2, band interpolation and Boltzmann transport, 3 runs (8 atoms, 7 bands): from 5 s (153 irreducible k-points) to 8 s (338 irreducible k-points) on 4 vCPUs (AMD EPYC), summing to 19 s.", "Together these used 11 vCPU-minutes."]}}